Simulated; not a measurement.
{"material": "amorphous Fe₆₆B₁₈Zr₁₆", "nominal_atomic_percent": {"B": 18.0, "Fe": 66.0, "Zr": 16.0}, "how_its_cells_were_made": "The learned potential PET-OMat-S 1.0 cooled 4 melts of about 100 atoms (starting temperature 2900 to 3500 K) at 79 to 97 K/ps, with its pressure corrected to DFT's, to 45% of their starting temperature, and then to 300 K in a few ps. VASP, in r²SCAN at one k-point, with collinear spin from a ferromagnetic start, then relaxed each glass's atoms and volume at 0 K. So fast a quench leaves more disorder than a real glass has, and the composition may really crystallise or unmix.", "cell": "Number 2 of 4. One cell's values scatter about the glass's.", "atoms_in_the_cell": {"B": 18, "Fe": 66, "Zr": 16}, "structure": {"method": "A learned potential's quench, relaxed in r²SCAN by VASP.", "cubic_cell_side_angstrom": 10.734, "positions_angstrom": {"B": [[7.53, 1.92, 7.9], [2.24, 1.71, 7.85], [7.74, 2.53, 6.2], [6.7, 9.28, 1.7], [10.29, 0.39, 10.0], [7.52, 2.16, 0.82], [9.54, 5.21, 1.14], [1.7, 0.8, 2.0], [4.22, 0.16, 4.92], [3.76, 6.71, 0.38], [0.16, 4.06, 7.67], [2.1, 2.03, 9.54], [6.66, 1.11, 10.49], [1.27, 8.19, 3.54], [6.33, 9.63, 8.08], [7.97, 8.64, 2.68], [10.35, 10.55, 8.37], [6.5, 5.18, 10.49]], "Fe": [[0.23, 2.0, 8.54], [6.2, 7.66, 3.31], [5.56, 7.07, 9.95], [0.74, 1.83, 0.38], [5.83, 0.87, 8.62], [8.52, 4.82, 9.94], [10.43, 6.5, 10.31], [1.44, 5.83, 7.72], [10.56, 0.51, 5.0], [2.19, 1.1, 4.25], [6.13, 3.4, 7.31], [10.57, 8.75, 5.05], [0.92, 10.15, 0.7], [4.48, 4.87, 10.06], [2.75, 2.47, 2.27], [7.78, 8.21, 8.66], [3.03, 5.1, 1.65], [8.82, 2.06, 9.72], [9.38, 9.35, 6.99], [1.06, 0.26, 6.94], [7.2, 8.72, 6.09], [1.61, 0.03, 9.26], [3.47, 7.05, 8.97], [6.86, 5.59, 8.34], [0.63, 10.13, 3.09], [6.23, 9.68, 10.32], [2.15, 3.73, 8.27], [8.66, 9.94, 4.27], [4.24, 4.2, 3.64], [4.13, 2.52, 8.8], [3.41, 7.25, 6.62], [6.22, 10.03, 3.66], [6.62, 3.17, 9.61], [7.59, 4.37, 1.35], [8.86, 3.59, 7.75], [9.93, 8.99, 9.94], [8.11, 10.65, 8.86], [9.44, 3.03, 1.11], [2.02, 5.64, 10.1], [9.56, 2.72, 5.09], [8.04, 4.49, 5.59], [4.92, 8.32, 1.26], [10.5, 4.9, 5.77], [2.8, 5.11, 5.78], [5.6, 7.68, 7.66], [6.71, 5.09, 3.44], [0.92, 2.62, 6.28], [6.05, 0.5, 1.62], [1.14, 6.81, 5.48], [9.25, 1.12, 6.96], [0.74, 4.35, 1.35], [3.2, 8.9, 10.41], [10.66, 1.83, 2.82], [0.02, 4.13, 9.74], [8.42, 6.44, 2.51], [4.2, 5.04, 7.77], [4.83, 1.54, 3.52], [3.63, 0.42, 7.08], [6.1, 3.19, 4.87], [2.66, 3.42, 0.07], [4.2, 9.4, 8.37], [5.43, 5.89, 1.53], [0.29, 6.29, 3.16], [4.94, 8.78, 5.33], [9.97, 8.37, 2.44], [9.43, 4.39, 3.25]], "Zr": [[7.71, 2.02, 3.34], [6.41, 0.52, 6.1], [3.47, 9.92, 2.73], [5.26, 3.19, 1.31], [9.5, 6.4, 7.74], [8.79, 10.7, 1.18], [3.45, 6.87, 3.65], [2.33, 9.38, 5.46], [1.4, 3.92, 3.92], [7.84, 7.41, 0.44], [5.69, 5.9, 5.68], [3.78, 2.65, 5.96], [3.8, 0.69, 0.07], [1.54, 7.62, 1.15], [1.2, 8.39, 8.3], [8.71, 6.98, 4.79]]}}, "density": {"method": "The volume that VASP's r²SCAN gave after the learned potential's quench.", "known_error": "Against 31 measured amorphous metals it was 3% high on average, and its root-mean-square error in a change was 9%.", "g_per_cm3": 7.17}}